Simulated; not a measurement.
{"formula": "Pd7In3", "space_group": "C2/m", "property": "orbital make-up of the electronic states", "method": {"name": "r²SCAN, with Löwdin's projections of the states", "program": "our DFT code", "known_error": "In our tests on 61 crystals, our DFT code and VASP agreed within 0.05 eV on a centre and 1 point on a share nine times in ten, but another choice of orbitals often changes a share by 10 to 60% of itself, and typically moves a centre by 0.1 eV, or by 0.3 for an early metal's d and 0.7 for a metal's p."}, "notes": ["Our DFT code projects the states on free atoms' orbitals, made orthogonal by Löwdin's method, and our own script averages over energy, so counts and shares are approximate.", "A shell's centre is the mean energy of the middle 80% of its filled states, over all its element's atoms, and its marks are the means around their 10% and 90% points. Its count includes its share of the bonds, so a formally empty shell has one too.", "Energies are from the Fermi level, and states are counted down to −12 eV, or −17 for In 5s and In 5p. A shell may have gaps between its marks, so its centre is a mean and needn't be a level. Weight in a distant band can pull a mark far out, and the centre too.", "Densities of states are of both spins, and are converged to about 5%, except beside narrow peaks and in dips. Those at the Fermi level are averaged over about 0.1 eV, so beside a steep edge they take in its tail.", "The rest of the states lies in shells that aren't named, such as most elements' outer s, or in no orbital, as between the atoms. Most metals' empty p shells aren't projected on, so their neighbours' counts and shares take in part of that weight.", "These states are calculated without spin–orbit coupling, which would split In 5p."], "caution": "The crystal's structure or ground state is in some doubt; see the notes after the results.", "structure": {"cell": {"a": 14.488, "b": 4.12, "c": 5.672, "beta": 105.9}, "sites": [["Pd", "2a", 0, 0, 0], ["Pd", "4i", 0.2016, 0, 0.6218], ["Pd", "4i", 0.3933, 0, 0.1735], ["Pd", "4i", 0.4038, 0, 0.679], ["In", "2c", 0, 0, 0.5], ["In", "4i", 0.1931, 0, 0.1314]], "relaxed_in": "r²SCAN", "starting_structure": "a calculated one from the Alexandria database"}, "values": {"filled_shells": {"Pd 4d": {"electrons_per_atom": 9.4, "centre_eV": -2.74, "lower_mark_eV": -4.4, "upper_mark_eV": -1.1}, "In 5s": {"electrons_per_atom": 1.1, "centre_eV": -6.13, "lower_mark_eV": -8.2, "upper_mark_eV": -1.1}, "In 5p": {"electrons_per_atom": 1.9, "centre_eV": -3.74, "lower_mark_eV": -6.3, "upper_mark_eV": -1.0}}, "states_at_the_fermi_level_per_eV_per_atom": 0.28, "mean_states_per_eV_per_atom_in_ranges_from_the_fermi_level": {"−1.5 to 0 eV": 0.93, "−0.3 to 0 eV": 0.28, "0 to 0.3 eV": 0.27, "0 to 1.5 eV": 0.31}, "shares_at_the_fermi_level_percent": {"Pd 4d": 51, "In 5p": 28, "In 5s": 8, "the rest": 13}, "states_at_the_fermi_level_per_eV_per_atom_of_its_element": {"Pd 4d": 0.21, "In 5s": 0.071, "In 5p": 0.26}}, "ground_state": {"method": "r²SCAN", "program": "our DFT code", "energy_above_hull_meV_per_atom": 2, "magnetic_order": "none"}, "notes_on_the_results": {"notes": ["Within 1.5 eV of the Fermi level the density of states, per eV and atom and averaged over about 0.1 eV, is highest (1.77) at −1.40 eV. Within 1.5 eV of the Fermi level it is lowest (0.26) at +0.25 eV.", "The remaining notes are on the crystal's structure and ground state.", "Learned potentials relaxed some other structures of this formula and put them higher, and DFT didn't calculate them, so one may still be lower."]}, "run_times": {"this_property": ["Our DFT code, r²SCAN single point with density of states (10 atoms, 567 k-points, 3,468-point k-mesh for the density of states): 60 s on 16 vCPUs (AMD EPYC)."]}}